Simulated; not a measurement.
{"formula": "V4O5F7", "space_group": "P1", "property": "effective masses", "method": {"name": "r²SCAN+U without spin–orbit coupling or phonons, as the bare bands' conductivity masses, averaged over each edge's carriers at 300 K", "program": "The DFT code and BoltzTraP2 26.3.1"}, "notes": ["A carrier's mass is the harmonic mean over directions.", "The distance to the next band is the least at one k-point, among the states within 0.1 eV of the edge.", "The moments are held in their order, which a real crystal may have lost at 300 K. Another order, even of nearly the same energy, can halve or double a heavy mass.", "Values are capped at 50 mₑ. A heavier mass is only rough, and the interpolation's noise can make it far too light.", "These masses can depend strongly on the U, and with the same U two codes differed by a quarter in one of our tests. Real carriers in such a crystal may hop as small polarons, which are left out.", "The remaining notes are on the crystal's structure and ground state.", "In our tests on five chlorides and bromides, the gap in r²SCAN with a U was up to 1.5 eV too narrow. We have tested no fluoride, whose gap may be several eV too narrow.", "r²SCAN+U can choose the wrong magnetic order, or give one to a crystal that really has none.", "A U can give moments to a compound with one d electron that really has none, as it does the metal SrVO₃, and VO₂, whose ions really pair."], "caution": "Some of these results are doubtful; see the notes after them.", "values": {"electron_mass_mₑ": 2.4, "electron_masses_by_direction_mₑ": {"along [110]": 0.81, "at 2° from [1−10]": "over 50", "normal to the ab plane": "over 50"}, "electron_density_of_states_mass_mₑ": 6.6, "effective_density_of_conduction_states_at_300_K_per_cm3": 4.3e+20, "distance_to_the_next_conduction_band_of_its_spin_eV": 0.37, "hole_mass_mₑ": 6.9, "hole_masses_by_direction_mₑ": {"along a": 2.3, "at 18° from the normal to the ac plane": "over 50", "normal to the ab plane": "over 50"}, "hole_density_of_states_mass_mₑ": 10, "effective_density_of_valence_states_at_300_K_per_cm3": 8.4e+20, "distance_to_the_next_valence_band_of_its_spin_eV": 0.06}, "structure": {"cell": {"a": 5.141, "b": 5.249, "c": 8.841, "alpha": 106.07, "beta": 90.06, "gamma": 119.07}, "sites": [["V", "1a", 0, 0, 0], ["V", "1a", 0.2068, 0.5286, 0.7589], ["V", "1a", 0.456, 0.0182, 0.4888], ["V", "1a", 0.7378, 0.519, 0.2578], ["O", "1a", 0.0585, 0.3068, 0.8669], ["O", "1a", 0.0906, 0.7832, 0.8205], ["O", "1a", 0.0979, 0.805, 0.4114], ["O", "1a", 0.561, 0.301, 0.3681], ["O", "1a", 0.9531, 0.7884, 0.1122], ["F", "1a", 0.429, 0.2858, 0.0686], ["F", "1a", 0.4375, 0.3058, 0.6673], ["F", "1a", 0.47, 0.7862, 0.6158], ["F", "1a", 0.5869, 0.7973, 0.3211], ["F", "1a", 0.5841, 0.8001, 0.9048], ["F", "1a", 0.9288, 0.283, 0.5721], ["F", "1a", 0.9418, 0.304, 0.1607]], "relaxed_in": "r²SCAN+U (U = 1 eV on V)", "starting_structure": "a calculated one from the Materials Project"}, "ground_state": {"method": "r²SCAN+U", "program": "dft", "energy_above_hull_meV_per_atom": 12, "magnetic_order": "antiferromagnetic", "kind_of_order_is_decided_in_this_method": false}, "notes_on_the_results": {"notes": ["Electrons: 0.81 mₑ along [110], 430 at 2° from [1−10] and 54000 normal to the ab plane, with a harmonic mean of 2.44. Their density-of-states mass, with all bands and valleys, is 6.63 mₑ. At the edge's own wavevector, the next band of its spin lies 0.49 eV higher. Among the states within 0.1 eV of the edge, that vertical distance falls to about 0.37 eV.", "Holes: 2.34 mₑ along a, 120 at 18° from the normal to the ac plane and over 48000 normal to the ab plane, with a harmonic mean of 6.89. Their density-of-states mass, with all bands and valleys, is 10.4 mₑ. At the edge's own wavevector, the next band of its spin lies 0.20 eV lower. Among the states within 0.1 eV of the edge, that vertical distance falls to about 0.06 eV.", "The gap of these bands, 1.11 eV, is well under HSE06's, 2.62, but HSE06 can overstate the gaps of such compounds, so either may be the nearer.", "The magnetic cell is twice as large as the crystal's primitive cell. That folds the bands, so the next band can be the same one, brought from another wavevector.", "The remaining notes are on the crystal's structure and ground state.", "Another structure of this formula, one from the Materials Project in space group P1 too but with its atoms arranged differently, lies 6 meV per atom below the crystal.", "The magnetic order is undecided, since the lowest states are too close to rank with confidence."], "on_the_method": {"known_error": "We have no test on magnets or on bands as narrow as its holes', whose masses depend strongly on the functional and the U, and whose real carriers often hop as small polarons."}}, "run_times": {"this_property": ["r²SCAN+U single point with band energies, 6 runs (32 atoms, 128 k-points, spin-polarised): from 73 s (bands at 1 k-point) to 4.5 min (bands at 320 k-points) on 16 vCPUs (AMD EPYC), summing to 18 min.", "BoltzTraP2, band interpolation and Boltzmann transport (32 atoms, 10 bands, 604 irreducible k-points): 8 s on 4 vCPUs (Intel Xeon).", "Together these used 4.9 vCPU-hours."]}}